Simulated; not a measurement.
{"formula": "ThIr5", "space_group": "P6/mmm", "property": "phonon spectrum", "method": {"name": "harmonic phonons by finite displacements in r²SCAN", "program": "Our DFT code for the forces and phonopy 4.13 for the interpolation, with our own scripts for the force constants and sums", "known_error": "In our tests of r²SCAN, 11 of 136 crystals with a measured structure had an imaginary mode, and in 7 crystals whose lowest mode was at 20i to 73i cm⁻¹, VASP's lay within 9 cm⁻¹ of it."}, "notes": ["The force constants are from frozen waves at 6 distinct wavevectors, on a superlattice that is at least 10 Å across.", "The electrons are smeared by 0.15 eV, which weakens any anomaly that comes from the Fermi surface.", "The zone's boundary is listed only where a wave doubles the cell.", "In a metal an imaginary mode can depend on the functional: in our test on a compound without moments, one of about 70i cm⁻¹ in r²SCAN was a real 75 in PBEsol.", "The k-points can move a metal's low modes far: in our tests a denser mesh raised one by half in one metal, and made a large imaginary one real in another.", "The dispersion's lines are in the reciprocal axes of the conventional cell, and run from Γ up to the wave that doubles the primitive cell. A point with * is interpolated, which is least sure for the lowest branches, and can make a real mode imaginary.", "A negative frequency is an imaginary one.", "The vibrations are calculated without spin–orbit coupling, which can shift them with such heavy atoms."], "caution": "Some of these results are doubtful; see the notes after them.", "structure": {"cell": {"a": 5.298, "c": 4.349}, "sites": [["Th", "1a", 0, 0, 0], ["Ir", "2c", "1/3", "2/3", 0], ["Ir", "3g", 0.5, 0, 0.5]], "relaxed_in": "r²SCAN", "starting_structure": "a measured one from the Crystallography Open Database"}, "values": {"has_imaginary_modes": true, "most_imaginary_frequency_cm-1": -70, "most_imaginary_at": "A", "highest_frequency_cm-1": 237, "optical_frequencies_at_gamma_cm-1": [13, 36, 65, 65, 84, 84, 86, 86, 116, 116, 120, 120, 173, 193, 208], "frequencies_at_zone_boundary_cm-1": {"A": [-70, -70, 42, 42, 61, 66, 66, 76, 114, 114, 122, 124, 124, 147, 160, 160, 190, 237], "L": [-69, 13, 36, 48, 63, 86, 92, 94, 96, 113, 136, 144, 154, 159, 160, 161, 206, 222], "M": [-18, 22, 43, 45, 65, 75, 75, 84, 102, 104, 105, 107, 118, 148, 177, 179, 185, 190]}, "dispersion_cm-1": {"(ζ, 0, 0)": {"ζ = 0": [0, 0, 0, 13, 36, 65, 65, 84, 84, 86, 86, 116, 116, 120, 120, 173, 193, 208], "ζ = 1/8*": [12, 22, 30, 39, 39, 63, 66, 83, 83, 91, 92, 115, 116, 123, 124, 173, 191, 208], "ζ = 1/4*": [17, 35, 50, 51, 52, 57, 67, 82, 86, 100, 101, 111, 117, 132, 140, 174, 187, 207], "ζ = 3/8*": [21, 24, 41, 47, 63, 67, 75, 83, 96, 105, 105, 107, 118, 143, 165, 175, 182, 201], "ζ = 1/2": [-18, 22, 43, 45, 65, 75, 75, 84, 102, 104, 105, 107, 118, 148, 177, 179, 185, 190]}, "(ζ, ζ, 0)": {"ζ = 0": [0, 0, 0, 13, 36, 65, 65, 84, 84, 86, 86, 116, 116, 120, 120, 173, 193, 208], "ζ = 1/6*": [37, 38, 43, 47, 57, 57, 72, 78, 89, 101, 105, 109, 118, 135, 147, 174, 186, 206], "ζ = 1/4*": [28, 37, 43, 52, 57, 74, 75, 76, 101, 101, 105, 111, 120, 149, 173, 176, 180, 197], "ζ = 1/3*": [33, 33, 43, 45, 68, 68, 75, 90, 90, 106, 106, 113, 121, 156, 177, 177, 187, 187], "ζ = 1/2": [-18, 22, 43, 45, 65, 75, 75, 84, 102, 104, 105, 107, 118, 148, 177, 179, 185, 190]}, "(0, 0, ζ)": {"ζ = 0": [0, 0, 0, 13, 36, 65, 65, 84, 84, 86, 86, 116, 116, 120, 120, 173, 193, 208], "ζ = 1/8*": [23, 23, 28, 42, 55, 67, 67, 67, 67, 88, 88, 124, 124, 126, 126, 165, 192, 214], "ζ = 1/4": [2, 2, 38, 38, 46, 61, 66, 66, 96, 96, 99, 130, 130, 142, 142, 147, 192, 225], "ζ = 3/8*": [-60, -60, 43, 43, 57, 66, 66, 73, 107, 107, 129, 129, 129, 133, 155, 155, 191, 233], "ζ = 1/2": [-70, -70, 42, 42, 61, 66, 66, 76, 114, 114, 122, 124, 124, 147, 160, 160, 190, 237]}}, "density_of_states": {"bin_width_cm-1": 20, "percent_of_modes": [1, 4, 11, 11, 16, 8, 10, 12, 6, 5, 4, 2], "percent_imaginary": 7.7}, "mean_frequency_cm-1": null, "zero_point_energy_meV_per_atom": null, "vibrational_entropy_J_per_K_mol_atoms": null, "isochoric_heat_capacity_J_per_K_mol_atoms": null}, "ground_state": {"method": "r²SCAN", "program": "our DFT code", "energy_above_hull_meV_per_atom": 30, "magnetic_order": "none"}, "notes_on_the_results": {"notes": ["The imaginary modes weren't calculated again with more k-points, although too few can make one where the bands are steep.", "There are imaginary modes at 4 of the 6 wavevectors that were calculated. The lowest calculated mode is 70i cm⁻¹ at A. It has 100% of its kinetic energy on Ir. Ir moves furthest. So the crystal, as calculated, would distort at 0 K, unless zero-point motion prevents it. Heat can make such a structure stable, which harmonic phonons can't show.", "The sums over the modes don't count as values, since they need every mode to be real. With every imaginary mode, which is 7.7% of all, taken as a real one of the same size, the sums over the zone give a mean frequency of 107 cm⁻¹, a zero-point energy of 20.0 meV per atom, and at 298 K an entropy of 45.5 and a heat capacity of 24.3 J/(K·mol of atoms)."]}, "run_times": {"this_property": ["Our DFT code, r²SCAN single point (6 atoms, 1,200 k-points): 18 s on 4 vCPUs (Intel Xeon).", "Our DFT code, r²SCAN single point, 20 runs: from 23 s (6 atoms, 1,200 k-points) to 3.9 min (24 atoms, 300 k-points) on 16 vCPUs (Intel Xeon), summing to 33 min.", "phonopy, phonon spectrum and thermal properties from given force constants (6 atoms): 1 s on 4 vCPUs (AMD EPYC).", "phonopy, phonon density of states from given force constants (6 atoms): 2 s on 4 vCPUs (AMD EPYC).", "phonopy, phonon dispersion from given force constants (6 atoms): 2 s on 4 vCPUs (AMD EPYC).", "Together these used 8.9 vCPU-hours."]}}